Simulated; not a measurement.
{"formula": "Rh3Ir2Pt3", "space_group": "Immm", "property": "relaxed structure and formation energy", "method": {"name": "r²SCAN", "program": "dft", "known_error": "On alloys and other crystals with few anions or none in our tests, it missed measured formation enthalpies by 0.05 eV per atom and volumes by 1.5% on average. Its competing phases and elements may have used any of our builds. Put on one zero, their energies agreed within 0.13 meV per atom in nine of ten, but about one magnetic run in fifty ended in another state."}, "notes": ["A learned potential took the relaxation's first steps, and DFT finished it. No distortion of lower symmetry was looked for, except any that an order of spins or orbitals brings, so the crystal may be unstable against one.", "The values with spin–orbit coupling rest on a further run, with no atom moved. All the others leave it out.", "The hull is built from a list of measured and predicted phases of these elements, in the same method. Most of those were relaxed by a learned potential and then loosely by DFT, which in a few left the potential's cell as it was.", "In our tests the cohesive energies of 22 transition metals missed by 0.4 eV per atom on average, and a compound carries its elements' errors in proportion.", "The states at the Fermi level are averaged over about 0.1 eV.", "A label such as Rh1 counts that element's sites, in the structure's order.", "The formation energy is relative to fcc Rh, fcc Ir and fcc Pt.", "Our list of phases has no other structure of this formula, so none was compared."], "structure": {"cell": {"a": 3.858, "b": 3.86, "c": 15.495}, "sites": [["Rh", "2a", 0, 0, 0], ["Rh", "4j", 0.5, 0, 0.3712], ["Ir", "4i", 0, 0, 0.2503], ["Pt", "2c", 0.5, 0.5, 0], ["Pt", "4j", 0.5, 0, 0.1267]], "relaxed_in": "r²SCAN", "before_relaxation": {"source": "a calculated one from the Alexandria database", "space_group": "Immm", "cell": {"a": 3.891, "b": 3.893, "c": 15.646}, "sites": [["Rh", "2a", 0, 0, 0], ["Rh", "4j", 0.5, 0, 0.3712], ["Ir", "4i", 0, 0, 0.2502], ["Pt", "2c", 0.5, 0.5, 0], ["Pt", "4j", 0.5, 0, 0.1269]]}}, "values": {"formation_energy_eV_per_atom": -0.003, "energy_above_hull_meV_per_atom": 35, "cohesive_energy_eV_per_atom": 5.95, "band_gap_eV": 0.0, "states_at_fermi_level_per_eV_per_atom": 1.22, "unenhanced_sommerfeld_coefficient_mJ_per_K2_per_mol_of_atoms": 2.87, "density_g_per_cm3": 18.4, "volume_Å3_per_atom": 14.42, "magnetic_order": "none", "formation_energy_with_spin_orbit_eV_per_atom": -0.011, "band_gap_with_spin_orbit_eV": 0.0, "states_at_fermi_level_with_spin_orbit_per_eV_per_atom": 1.21, "dimensions_of_bonding": 3, "is_polar": false, "nearest_neighbours_Å": {"Rh–Ir": 2.69, "Ir–Pt": 2.71, "Rh–Pt": 2.73}, "neighbours": {"Rh1": "8 Pt (4 at 2.73 and 4 at 2.75 Å) and 4 Rh at 2.78 Å [cuboctahedron]", "Rh2": "4 Ir (2 at 2.69 and 2 at 2.70 Å), 6 Pt (4 at 2.73 and 2 at 2.78 Å) and 2 Rh at 2.78 Å [cuboctahedron]", "Ir": "4 Rh (2 at 2.69 and 2 at 2.70 Å), 4 Pt (2 at 2.71 and 2 at 2.72 Å) and 4 Ir at 2.73 Å [cuboctahedron]", "Pt1": "8 Rh (4 at 2.73 and 4 at 2.78 Å) and 4 Pt at 2.75 Å [cuboctahedron]", "Pt2": "4 Ir (2 at 2.71 and 2 at 2.72 Å), 6 Rh (4 at 2.73 and 2 at 2.75 Å) and 2 Pt at 2.75 Å [cuboctahedron]"}, "lowest_mixture_of_other_formulas": [{"formula": "Rh2IrPt", "space_group": "P4/mmm", "share_of_atoms": 0.615, "formation_energy_eV_per_atom": -0.05, "structure_is_from": "our own calculations"}, {"formula": "RhPt4", "space_group": "I4/m", "share_of_atoms": 0.276, "formation_energy_eV_per_atom": -0.02, "structure_is_from": "Alexandria"}, {"formula": "RhIr8", "space_group": "I4/mmm", "share_of_atoms": 0.108, "formation_energy_eV_per_atom": -0.012, "structure_is_from": "Alexandria"}], "energy_above_that_mixture_meV_per_atom": 35}, "notes_on_the_results": {"notes": ["No lower state came from starting with parallel or opposed spins."]}, "run_times": {"relaxation_and_ground_state": ["The learned potential PET-MAD, first guess at the structure, which DFT may not use (8 atoms): 13 s on 4 vCPUs (AMD EPYC).", "r²SCAN single point, 19 runs (8 atoms): from 13 s (400 k-points, light settings) to 38 s (320 k-points, spin-polarised, light settings) on 4 vCPUs (AMD EPYC), summing to 7.4 min.", "r²SCAN single point, 4 runs (16 atoms, spin-polarised, light settings): from 16 s (160 k-points) to 23 s (200 k-points) on 16 vCPUs (AMD EPYC), summing to 82 s.", "r²SCAN relaxation (8 atoms, 320 k-points, 4 steps): 8 s on 16 vCPUs (AMD EPYC).", "r²SCAN single point with band energies (8 atoms, 384 k-points, bands at 296 k-points): 24 s on 16 vCPUs (AMD EPYC).", "r²SCAN single point with density of states (8 atoms, 243 k-points, 1,944-point k-mesh for the density of states): 11 s on 16 vCPUs (AMD EPYC).", "r²SCAN+SOC single point with density of states (8 atoms, 243 k-points, 1,944-point k-mesh for the density of states): 28 s on 16 vCPUs (AMD EPYC).", "Together these used 71 vCPU-minutes."]}}